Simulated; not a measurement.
{"formula": "Sc2Ta2C3", "space_group": "C2/m", "property": "relaxed structure and formation energy", "method": {"name": "r²SCAN", "program": "dft", "known_error": "On alloys and other crystals with few anions or none in our tests, it missed measured formation enthalpies by 0.05 eV per atom and volumes by 1.5% on average. Its competing phases and elements may have used any of our builds. Put on one zero, their energies agreed within 0.13 meV per atom in nine of ten, but about one magnetic run in fifty ended in another state."}, "notes": ["A learned potential took the relaxation's first steps, and DFT finished it. No distortion of lower symmetry was looked for, except any that an order of spins or orbitals brings, so the crystal may be unstable against one.", "The values with spin–orbit coupling rest on a further run, with no atom moved. All the others leave it out.", "The hull is built from a list of measured and predicted phases of these elements, in the same method. Most of those were relaxed by a learned potential and then loosely by DFT, which in a few left the potential's cell as it was.", "In our tests the cohesive energies of 22 transition metals missed by 0.4 eV per atom on average, and a compound carries its elements' errors in proportion.", "The states at the Fermi level are averaged over about 0.1 eV.", "A label such as C1 counts that element's sites, in the structure's order.", "The formation energy is relative to hcp Sc (ferromagnetic in r²SCAN, unlike the real metal; the moments lower that metal by about 40 meV per Sc atom), bcc Ta and graphite.", "Our list of phases has no other structure of this formula, so none was compared."], "values": {"formation_energy_eV_per_atom": -0.729, "energy_above_hull_meV_per_atom": 42, "cohesive_energy_eV_per_atom": 7.42, "band_gap_eV": 0.0, "states_at_fermi_level_per_eV_per_atom": 0.39, "unenhanced_sommerfeld_coefficient_mJ_per_K2_per_mol_of_atoms": 0.91, "density_g_per_cm3": 8.55, "volume_Å3_per_atom": 13.53, "magnetic_order": "none", "formation_energy_with_spin_orbit_eV_per_atom": -0.73, "band_gap_with_spin_orbit_eV": 0.0, "states_at_fermi_level_with_spin_orbit_per_eV_per_atom": 0.39, "dimensions_of_bonding": 3, "is_polar": false, "nearest_neighbours_Å": {"Ta–C": 2.12, "Sc–C": 2.31}, "neighbours": {"Sc": "5 C (2 at 2.31, 1 at 2.32 and 2 at 2.39 Å), 7 Ta at 3.10 to 3.33 Å and 5 Sc (2 at 3.26, 1 at 3.28 and 2 at 3.31 Å)", "Ta": "4 C (2 at 2.12, 1 at 2.14 and 1 at 2.22 Å), 4 Ta (2 at 3.06 and 2 at 3.26 Å) and 7 Sc at 3.10 to 3.33 Å", "C1": "2 Ta at 2.14 Å and 4 Sc at 2.31 Å", "C2": "3 Ta (2 at 2.12 and 1 at 2.22 Å) and 3 Sc (1 at 2.32 and 2 at 2.39 Å)"}, "lowest_mixture_of_other_formulas": [{"formula": "Sc2Ta3C4", "space_group": "C2/m", "share_of_atoms": 0.643, "formation_energy_eV_per_atom": -0.798, "structure_is_by_analogy": true}, {"formula": "Sc2TaC2", "space_group": "C2/c", "share_of_atoms": 0.357, "formation_energy_eV_per_atom": -0.724, "structure_is_from": "Alexandria"}], "energy_above_that_mixture_meV_per_atom": 42}, "structure": {"cell": {"a": 10.806, "b": 3.261, "c": 5.53, "beta": 103.61}, "sites": [["Sc", "4i", 0.381, 0, 0.1379], ["Ta", "4i", 0.139, 0, 0.3477], ["C", "2a", 0, 0, 0], ["C", "4i", 0.2529, 0, 0.7374]], "relaxed_in": "r²SCAN", "before_relaxation": {"source": "a calculated one, made by putting other elements into a structure from the Materials Project or the Crystallography Open Database and relaxing it with the learned potential PET-OMat", "space_group": "C2/m", "cell": {"a": 10.877, "b": 3.269, "c": 5.567, "beta": 104.17}, "sites": [["Sc", "4i", 0.3826, 0, 0.1404], ["Ta", "4i", 0.1411, 0, 0.3451], ["C", "2a", 0, 0, 0], ["C", "4i", 0.2519, 0, 0.7391]]}}, "notes_on_the_results": {"notes": ["Through its 5 C, Sc shares edges with 5 Sc and 3 Ta, and corners with 2 Sc (Sc–C–Sc 180°) and 7 Ta. Through its 4 C, Ta shares edges with 3 Sc and 2 Ta, and corners with 7 Sc and 3 Ta (Ta–C–Ta 100 to 180°).", "The relaxed crystal is itself among the listed phases, one from Alexandria.", "No lower state came from starting with parallel or opposed spins."]}, "run_times": {"relaxation_and_ground_state": ["The learned potential PET-MAD, first guess at the structure, which DFT may not use (7 atoms): 10 s on 4 vCPUs (Intel Xeon).", "r²SCAN single point, 11 runs: from 5 s (7 atoms, 432 k-points, light settings) to 18 s (14 atoms, 196 k-points, spin-polarised, light settings) on 4 vCPUs, summing to 2.0 min.", "r²SCAN single point, 2 runs (14 atoms, 216 k-points, spin-polarised, light settings): 16 to 20 s each on 16 vCPUs (AMD EPYC).", "r²SCAN relaxation (7 atoms, 432 k-points, 6 steps): 14 s on 4 vCPUs (AMD EPYC 9R45).", "r²SCAN relaxation (7 atoms, 972 k-points, 4 steps): 16 s on 16 vCPUs (AMD EPYC).", "r²SCAN single point with band energies (7 atoms, 432 k-points, bands at 614 k-points): 27 s on 4 vCPUs (Intel Xeon Platinum 8488C).", "r²SCAN single point with density of states (7 atoms, 225 k-points, 1,800-point k-mesh for the density of states): 21 s on 4 vCPUs (Intel Xeon Platinum 8488C).", "r²SCAN+SOC single point with density of states (7 atoms, 225 k-points, 1,800-point k-mesh for the density of states): 3 s on one H100 GPU.", "Together these used 27 vCPU-minutes and 3 s of an H100."]}}